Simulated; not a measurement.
{"formula": "SrLa2TiN4", "space_group": "Cmcm", "property": "band gap under pressure", "method": {"name": "r²SCAN, from cells of slightly less and more volume with the shape and atoms relaxed, at 0 K", "program": "dft", "known_error": "In our tests of r²SCAN on nine mostly stiff crystals without moments, the gap's dE/d ln V was on average 1.0 eV from the measured one and its dE/dP 7 meV per GPa, though a soft crystal's error per GPa can be many times that."}, "notes": ["The remaining notes are on the crystal's structure and ground state.", "The gap in r²SCAN is typically 20 to 30% too narrow, by our tests."], "structure": {"cell": {"a": 3.636, "b": 12.44, "c": 12.525}, "sites": [["Sr", "4c", 0, 0.1075, 0.25], ["La", "8f", 0, 0.3706, 0.0387], ["Ti", "4c", 0, 0.8288, 0.25], ["N", "4a", 0, 0, 0], ["N", "4c", 0, 0.4049, 0.25], ["N", "8f", 0, 0.2612, 0.6305]], "relaxed_in": "r²SCAN", "starting_structure": "a calculated one from the Alexandria database"}, "values": {"gap_slope_with_pressure_meV_per_GPa": -29.6, "gap_slope_with_log_volume_eV": 2.97, "least_direct_gap_slope_with_log_volume_eV": 2.7, "hydrostatic_bulk_modulus_GPa": 100}, "ground_state": {"method": "r²SCAN", "program": "dft", "energy_above_hull_meV_per_atom": 99, "band_gap_eV": 1.39, "magnetic_order": "none"}, "notes_on_the_results": {"notes": ["With 2% less and more volume (steps of 0.02 in ln V), and the shape and atoms relaxed, the pressure changes by +2.11 and −1.91 GPa, which is a bulk modulus of 100 GPa. Each 1% of volume changes a by 0.33%, b by 0.43% and c by 0.23%.", "The r²SCAN gap changes by −62 meV when squeezed and by +57 meV when stretched, so dE/d ln V is 2.97 eV and dE/dP is −29.6 meV per GPa.", "The least direct gap changes by −54 meV when squeezed and by +54 meV when stretched, so its dE/d ln V is 2.70 eV and its dE/dP is −26.9 meV per GPa."]}, "run_times": {"this_property": ["r²SCAN relaxation in a fixed cell, 6 runs (16 atoms, 180 k-points): from 14 s (3 steps) to 24 s (6 steps) on 16 vCPUs, summing to 1.9 min.", "r²SCAN single point with band energies, 3 runs (16 atoms, bands at 31 k-points): from 19 s to 21 s (both of those: 40 k-points) on 4 vCPUs (AMD EPYC), summing to 61 s.", "Together these used 35 vCPU-minutes."]}}